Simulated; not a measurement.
{"formula": "La4Au", "space_group": "I4/m", "property": "optical response and colour of a metal", "method": {"name": "r²SCAN", "program": "dft", "known_error": "In our tests on 21 metals, its reflectance near 633 nm missed the measured one by 4 percentage points in the median, but by 19 to 28 in copper, TiN and AuAl₂, and in an earlier test by 38 in VN."}, "notes": ["The spectrum is that of independent particles, without local fields or spin–orbit coupling. The free electrons' damping isn't calculated, but taken as 0.1 eV. The transitions between bands are smeared by 0.1 eV, and their lifetimes, which would smooth peaks and dips, are left out.", "A reflectance is a flat surface's at normal incidence, and the colour is that of its mirror reflection in daylight. They and ε are means over polarisations. The film is free-standing and has that mean ε, and the sunlight is AM1.5G. The sphere is far smaller than the wavelength, and a value for a range is a mean over photon energy.", "r²SCAN puts the filled d bands of Au too high, so any transitions from them begin too low, in a true metal by some tenths of an eV. These are the figures of the magnetic order that is given, and can change much with that order. The plasma energy and colour can be far off if the moments are false. r²SCAN misplaces the f levels of La, so the transitions from or to them are unreliable.", "The lowest plasmon is taken as the first energy at which ε₁ rises through zero with an ε₂ under 2, or under 5 if that zero is sharp. The strongest peak of energy loss can lie far higher. Over 8 eV ε₁ often grazes zero, so the plasmon can be many eV wide, and another zero could have counted. Its energy hasn't been tested against measurement."], "caution": "The crystal's structure or ground state is in some doubt; see the notes after the results.", "values": {"unscreened_plasma_energy_of_free_electrons_eV": 2.92, "polarisation_of_plasmon_and_onset": "none, as they are those of the mean ε", "lowest_plasmon_eV": 10.61, "interband_onset_eV": null, "reflectance_percent": {"450 nm": 64, "550 nm": 66, "633 nm": 67, "650 nm": 67}, "permittivity_at_633_nm": {"ε1": -12, "ε2": 23}, "interband_ε2": {"0.5 eV": 78, "0.75 eV": 54, "1 eV": 41, "1.25 eV": 37, "1.5 eV": 34, "2 eV": 21, "3 eV": 7.9, "5 eV": 4.5}, "plasmonic_quality_−ε1/ε2_at_633_nm": 0.52, "colour_CIELAB": {"L*": 85, "a*": 0, "b*": 2, "C*": 2}, "sunlight_absorbed_by_an_opaque_piece_percent": 34, "daylight_through_a_10_nm_film_percent": 23, "width_of_hyperbolic_range_eV": 0.0, "absorption_of_a_small_sphere_in_water_um2_per_um3": {"400 to 700 nm": 18, "700 to 1350 nm": 4.1}, "mean_interband_ε2_from_800_to_2500_nm": 46}, "structure": {"cell": {"a": 9.401, "c": 3.848}, "sites": [["La", "8h", 0.2355, 0.4241, 0], ["Au", "2a", 0, 0, 0]], "relaxed_in": "r²SCAN", "starting_structure": "a calculated one from the Alexandria database"}, "ground_state": {"method": "r²SCAN", "program": "dft", "energy_above_hull_meV_per_atom": 32, "magnetic_order": "antiferromagnetic"}, "notes_on_the_results": {"notes": ["The free electrons' plasma energy is 2.92 eV (2.9 across c and 3.0 along c). With the transitions between bands, the lowest plasmon lies at 10.61 eV, where the mean ε₁ rises through zero and ε₂, with the free electrons' part, is 0.79.", "The mean ε₂ of the transitions between bands is already over 1 at 0.3 eV, the lowest energy that is looked at, so no onset is given. A clear window, in which it stays under 1 just above the plasmon, is looked for only where the plasmon lies under 5 eV.", "The absorption of a small sphere of it in water has no strong, clear peak between 0.5 and 5 eV, but rises to 98 μm² per μm³ by 5 eV. The sphere's plasmon needs ε₁ near −3.5 and a small ε₂.", "The remaining notes are on the crystal's structure and ground state.", "Only some starts reach its moments, and DFT often gives such a metal moments that the real one lacks, so this one's may not be real."]}, "run_times": {"this_property": ["r²SCAN single point with independent-particle optics (5 atoms, 648 k-points, 127 bands, k·p interpolation between the k-points, spin-polarised): 2.2 min on 16 vCPUs (AMD EPYC)."]}}